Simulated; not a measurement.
{"formula": "NaAmO2", "space_group": "I4_1/amd", "property": "plasma frequency and Fermi velocity", "method": {"name": "r²SCAN", "program": "The DFT code and BoltzTraP2 26.3.1", "known_error": "In our tests on 28 metals, its plasma frequencies missed the measured ones by 13% in the median and were mostly too high, most of all in the magnets Fe and FeSn, at 1.7 and 2.6 times the measured."}, "notes": ["BoltzTraP2 interpolated the bands from 180 irreducible k-points. The sums over the Fermi surface are at 300 K, without spin–orbit coupling. The plasma frequency is Drude's, unscreened. All electrons are taken to have one mean free path λ, which isn't calculated. Correlations that make electrons heavier are left out.", "In reality an actinide's 5f bands are much changed by spin–orbit coupling and by correlation, which are left out, so these figures are only a rough guide wherever those bands reach the Fermi level.", "These are the figures of the magnetic order that is given, and can change much with that order.", "The remaining notes are on the crystal's structure and ground state.", "Nearly all the compounds of Am from which the hull is built are copies of like elements' compounds, so a missing competing phase is likelier than usual.", "A partly filled 5f shell has several states in r²SCAN, and a calculation can end in one that is up to 0.1 eV per atom above the lowest, with another gap and another ranking of the magnetic orders. In our tests against measurement, r²SCAN bound trivalent americium too weakly, by about 0.8 eV for each Am atom, and tetravalent by 0.4. So it can make americium divalent where it really isn't.", "The ground state's moments on americium are the spins alone, without the orbital moments that spin–orbit coupling brings. In trivalent americium, the usual kind, the orbital moment cancels the spin, so americium may really have no moment.", "r²SCAN can give a metal moments that are too large, or that the real one lacks, and can choose the wrong order."], "caution": "The crystal's structure or ground state is in some doubt; see the notes after the results.", "structure": {"origin_choice": 2, "cell": {"a": 4.725, "c": 10.575}, "sites": [["Na", "4a", 0, 0.75, 0.125], ["Am", "4b", 0, 0.25, 0.375], ["O", "8e", 0, 0.25, 0.1533]], "relaxed_in": "r²SCAN", "starting_structure": "a guess, made by putting other elements into another crystal's structure, with its cell estimated from like compounds, by learned potentials and a fit to DFT's volumes"}, "values": {"plasma_frequency_eV": 1.95, "rms_fermi_velocity_1e5_m_per_s": 2.4, "resistivity_times_mean_free_path_1e-16_ohm_m2": 31.9, "lowest_plasma_frequency_eV": 1.08, "highest_plasma_frequency_eV": 2.26, "resistivity_times_mean_free_path_along_best_axis_1e-16_ohm_m2": 24.2, "resistivity_times_mean_free_path_along_worst_axis_1e-16_ohm_m2": 88.1, "spin_polarisation_of_current_percent": 100}, "ground_state": {"method": "r²SCAN", "program": "dft", "energy_above_hull_meV_per_atom": 0, "magnetic_order": "ferromagnetic"}, "notes_on_the_results": {"notes": ["The plasma frequency is 2.26 eV in the ab plane and 1.08 along c, with a root mean square of 1.95.", "The resistivity times λ is 24.2 × 10⁻¹⁶ Ω m² in the ab plane and 88.1 along c, with a harmonic mean of 31.9.", "The mean plasma frequency is 1.95 eV for the majority spin and 0.00 eV for the minority spin, which add in squares. In these sums the two spins have 0.37 and 0.00 states per eV and atom. With one relaxation time, the current's spin polarisation is 100%, in favour of the majority spin.", "The remaining notes are on the crystal's structure and ground state.", "r²SCAN puts the filled 5f levels of americium too high and the empty ones too low, which can close a gap, and then makes its magnetic order unreliable. Such salts are usually insulators, so the real crystal may well have a gap.", "Spin–orbit coupling takes the ground state's density of states at the Fermi level from 0.39 to 0.58 per eV per atom. So large a change may come from a sharp peak, and is then unreliable."]}, "run_times": {"this_property": ["r²SCAN single point with band energies, 3 runs (8 atoms, 864 k-points, spin-polarised): from 25 s (bands at 66 k-points) to 39 s (bands at 320 k-points) on 16 vCPUs (Intel Xeon), summing to 93 s.", "BoltzTraP2, band interpolation and Boltzmann transport, 2 runs (8 atoms, 6 bands): 4 s (66 irreducible k-points) and 4 s (180 irreducible k-points) on 4 vCPUs (Intel Xeon).", "Together these used 25 vCPU-minutes."]}}